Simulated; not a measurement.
{"formula": "MnPd4Sn", "space_group": "C2/m", "property": "Bader charges", "method": {"name": "r²SCAN, with Bader's analysis of the density", "program": "our DFT code", "known_error": "In our tests on over 100 crystals, our DFT code's and VASP's mean charges of an element differed by 0.01 e in the median, and by about 0.3 e at most, in perchlorates, where our DFT code's match a calculation with all the electrons."}, "notes": ["A Bader charge is not an oxidation state: in a salt it's usually smaller, and in an alloy it also counts how the atoms share the space.", "Our own script averages the atoms' charges, and gives any maximum of the density on a bond between two like atoms of a non-metal or metalloid to those atoms.", "Electrons between the atoms, as in an electride, count as an atom's unless the density has a maximum there.", "The values leave out spin–orbit coupling.", "The remaining notes are on the crystal's structure and ground state.", "r²SCAN can give a metal moments that are too large, or that the real one lacks, and can choose the wrong order."], "caution": "The crystal's structure or ground state is in some doubt; see the notes after the results.", "structure": {"cell": {"a": 4.704, "b": 8.752, "c": 4.705, "beta": 102.97}, "sites": [["Mn", "2a", 0, 0, 0], ["Pd", "4g", 0, 0.3377, 0], ["Pd", "4h", 0, 0.1607, 0.5], ["Sn", "2d", 0, 0.5, 0.5]], "relaxed_in": "r²SCAN", "starting_structure": "a calculated one from the Alexandria database"}, "values": {"mean_charges_e": {"Mn": 0.92, "Pd": -0.41, "Sn": 0.71}, "mean_basin_volumes_Å3": {"Mn": 11.3, "Pd": 16.8, "Sn": 15.8}}, "ground_state": {"method": "r²SCAN", "program": "our DFT code", "energy_above_hull_meV_per_atom": 50, "magnetic_order": "antiferromagnetic"}, "notes_on_the_results": {"notes": ["The remaining notes are on the crystal's structure and ground state.", "In its magnetic order, a distortion strains the crystal by up to 0.5%, which is averaged out in the structure that is given."]}, "run_times": {"this_property": ["Our DFT code, r²SCAN single point with Bader charges (12 atoms, 486 k-points, spin-polarised): 2.3 min on 16 vCPUs (AMD EPYC)."]}}